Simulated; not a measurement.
{"formula": "TaWMo", "space_group": "P3m1", "property": "optical response and colour of a metal", "method": {"name": "r²SCAN", "program": "dft", "known_error": "In our tests on 21 metals, its reflectance near 633 nm missed the measured one by 4 percentage points in the median, but by 19 to 28 in copper, TiN and AuAl₂, and in an earlier test by 38 in VN."}, "notes": ["The spectrum is that of independent particles, without local fields or spin–orbit coupling. The free electrons' damping isn't calculated, but taken as 0.1 eV. The transitions between bands are smeared by 0.1 eV, and their lifetimes, which would smooth peaks and dips, are left out.", "A reflectance is a flat surface's at normal incidence, and the colour is that of its mirror reflection in daylight. They and ε are means over polarisations. The film is free-standing and has that mean ε, and the sunlight is AM1.5G. The sphere is far smaller than the wavelength, and a value for a range is a mean over photon energy.", "The lowest plasmon is taken as the first energy at which ε₁ rises through zero with an ε₂ under 2, or under 5 if that zero is sharp. The strongest peak of energy loss can lie far higher. Over 8 eV ε₁ often grazes zero, so the plasmon can be many eV wide, and another zero could have counted. Its energy hasn't been tested against measurement."], "caution": "The crystal's structure or ground state is in some doubt; see the notes after the results.", "structure": {"cell": {"a": 4.51, "c": 2.791}, "sites": [["Ta", "1a", 0, 0, 0], ["W", "1b", "1/3", "2/3", 0.3532], ["Mo", "1c", "2/3", "1/3", 0.668]], "relaxed_in": "r²SCAN", "starting_structure": "a calculated one from the Alexandria database"}, "values": {"unscreened_plasma_energy_of_free_electrons_eV": 7.03, "least_unscreened_plasma_energy_over_polarisations_eV": 6.89, "polarisation_of_plasmon_and_onset": "none, as they are those of the mean ε", "lowest_plasmon_eV": 10.58, "interband_onset_eV": null, "reflectance_percent": {"450 nm": 56, "550 nm": 56, "633 nm": 59, "650 nm": 59}, "permittivity_at_633_nm": {"ε1": -2.1, "ε2": 25}, "interband_ε2": {"0.5 eV": 60, "0.75 eV": 40, "1 eV": 36, "1.25 eV": 34, "1.5 eV": 30, "2 eV": 24, "3 eV": 22, "5 eV": 19}, "plasmonic_quality_−ε1/ε2_at_633_nm": 0.08, "colour_CIELAB": {"L*": 80, "a*": 2, "b*": 0, "C*": 2}, "sunlight_absorbed_by_an_opaque_piece_percent": 35, "daylight_through_a_10_nm_film_percent": 18, "width_of_hyperbolic_range_eV": 0.0, "absorption_of_a_small_sphere_in_water_um2_per_um3": {"400 to 700 nm": 11, "700 to 1350 nm": 4.1}, "mean_interband_ε2_from_800_to_2500_nm": 38}, "ground_state": {"method": "r²SCAN", "program": "dft", "energy_above_hull_meV_per_atom": 61, "magnetic_order": "none"}, "notes_on_the_results": {"notes": ["The free electrons' plasma energy is 7.03 eV (6.9 across c and 7.3 along c). The mean ε₁ first rises through zero at 2.23 eV, but with an ε₂ of 23 that is too damped to count as a plasmon. The lowest zero that is sharp, or has little loss, is the plasmon at 10.58 eV.", "Up to 8 eV, the mean ε₂ of the transitions between bands has a local peak of 20 at 5.2 eV. It is already over 1 at 0.3 eV, the lowest energy that is looked at, so no onset is given. A clear window, in which it stays under 1 just above the plasmon, is looked for only where the plasmon lies under 5 eV.", "At 633 nm, depending on the polarisation, it reflects 60% across c and 56% along c, a contrast of 4 points.", "The absorption of a small sphere of it in water has no strong, clear peak between 0.5 and 5 eV, but rises to 27 μm² per μm³ by 5 eV. The sphere's plasmon needs ε₁ near −3.5 and a small ε₂.", "From 3.80 eV to 4.49 eV, ε₁ is negative for one polarisation and positive for another, and that is the widest of several such stretches. But to count as hyperbolic it has to be larger in size than ε₂ in both, and no such range is 0.05 eV wide. Within that stretch it comes nearest at 4.37 eV, where ε is 1.3 + 16i across c and −1.2 + 14i along c.", "The remaining notes are on the crystal's structure and ground state.", "Another structure of this formula, one from Alexandria in space group I4mm, lies 54 meV per atom below the crystal."]}, "run_times": {"this_property": ["r²SCAN single point with independent-particle optics (3 atoms, 1,600 k-points, 53 bands, k·p interpolation between the k-points): 47 s on 4 vCPUs (Intel Xeon)."]}}